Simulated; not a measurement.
{"formula": "CdSiP2", "space_group": "I-42d", "property": "sound speeds, the Debye temperature, and rough estimates of the thermal conductivity", "method": {"name": "Christoffel's equation for sound, starting from the crystal as relaxed in SCAN", "program": "VASP 6.6.1", "run_in": "SCAN", "by_quantity": ["Debye temperature, longitudinal speed of sound, transverse speed of sound: SCAN, from the elastic constants"], "in_general": "The elastic constants, from strained cells in the ground state's own method, give the speeds and the Debye temperature. Cahill's model gives the conductivity of a glass, and Slack's formula a rough one for the crystal, with no scattering calculated and the anharmonicity guessed from Poisson's ratio. In our test on 51 measured crystals, with r²SCAN's elastic constants, Slack's was typically off by a factor of 2.6, either way. The ground state's own program gives the stresses. Our own scripts fit the elastic constants to them, and apply the published formulas."}, "values": {"longitudinal_sound_speed_of_a_polycrystal_in_km/s": 6.0, "shear_sound_speed_of_a_polycrystal_in_km/s": 3.32, "Debye_mean_of_the_sound_speeds_in_km/s": 3.67, "highest_sound_speed_in_any_direction_in_km/s": 6.39, "lowest_sound_speed_in_any_direction_in_km/s": 2.6, "acoustic_impedance_of_a_polycrystal_in_MRayl": 24.0, "Debye_temperature_from_the_elastic_constants_in_K": 395, "least_lattice_thermal_conductivity_at_300_K_by_Cahill's_model_in_W/(m_K)": 0.82, "lattice_thermal_conductivity_at_300_K_by_Slack's_formula_in_W/(m_K)": 8.3}, "structure": {"cell": {"a": 5.665, "c": 10.491}, "sites": [["Cd", "4a", 0, 0, 0], ["Si", "4b", 0, 0, 0.5], ["P", "8d", 0.2952, 0.25, 0.125]], "relaxed_in": "SCAN", "starting_structure": "a calculated one from the Open Quantum Materials Database"}, "notes_on_the_results": {"notes": ["Sound, from the elastic constants by VASP's SCAN: in a polycrystal 6.00 km/s lengthwise and 3.32 in shear, from a bulk modulus of 85.2 GPa, a shear modulus of 44.0 GPa and a density of 3.99 g/cm³. Its acoustic impedance is 24.0 MRayl.", "The three waves' speeds in km/s are 5.69, 3.86 and 3.75 along a; 5.36, 3.86 and 3.86 along c. Over all directions they range from 2.60 to 6.39.", "Debye temperature: 395 K, from a mean speed of 3.67 km/s, which is over the single crystal's directions and weights the slowest waves most.", "Cahill's model gives 0.82 W/(m K) at 300 K for the conductivity that its lattice would have as a glass, which is roughly the least that it could have.", "Slack's formula gives 8.3 W/(m K) at 300 K, for 8 atoms in the primitive cell and a Grüneisen parameter of 1.65, which is only guessed from Poisson's ratio, 0.28. No scattering of phonons was calculated."]}, "run_times": {"this_calculation": ["The learned potential PET-OMat, finite-difference Hessian to precondition DFT's relaxation, 5 runs (8 atoms): 9 to 11 s each on 4 vCPUs (AMD EPYC), summing to 49 s.", "VASP, SCAN relaxation in a fixed cell for the elastic constants, 4 runs (8 atoms, 5×5×5 k-mesh): from 1.8 min (2 steps) to 3.5 min (3 steps) on 16 vCPUs (AMD EPYC), summing to 11 min.", "VASP, SCAN relaxation in a fixed cell for the elastic constants (8 atoms, 5×5×5 k-mesh, 2 steps): 3.9 min on 4 vCPUs (AMD EPYC).", "Together these used 3.2 vCPU-hours."]}}